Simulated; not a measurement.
{"formula": "LiBeF3", "space_group": "C2/c", "property": "spin–orbit splittings at the band edges", "method": {"name": "r²SCAN with spin–orbit coupling", "program": "dft", "known_error": "In our tests on 11 semiconductors with no atom heavier than tellurium, r²SCAN's split-off energies were typically 5% under the measured ones (in Carrier and Wei, arXiv:cond-mat/0403409), while its gaps are usually too narrow, and its spin splittings have had only one test against measurement (Sakano et al., arXiv:1205.3005)."}, "notes": ["The bands, and so the gap, were made self-consistent with spin–orbit coupling, with no atom moved.", "The crystal has an inversion, which with time reversal keeps every level twofold, so no band's spins are split.", "Coordinates of k are in the reciprocal axes of the conventional cell.", "The remaining notes are on the crystal's structure and ground state.", "The gap of a halide in r²SCAN is typically 25 to 35% too narrow, by our tests."], "caution": "The crystal's structure or ground state is in some doubt; see the notes after the results.", "values": {"r²SCAN_gap_without_the_coupling_eV": 9.25, "r²SCAN_gap_with_the_coupling_eV": 9.25, "valence_top_at": "zone-boundary point k = (1, 0, 0)", "conduction_bottom_at": "Γ", "valence_spin_splitting_meV": 0, "valence_spin_splitting_coefficient_α_eV_Å": 0, "conduction_spin_splitting_meV": 0, "conduction_spin_splitting_coefficient_α_eV_Å": 0}, "structure": {"cell": {"a": 9.14, "b": 8.508, "c": 4.825, "beta": 104.59}, "sites": [["Li", "4e", 0, 0.0997, 0.25], ["Li", "4e", 0, 0.7426, 0.25], ["Be", "8f", 0.2016, 0.4111, 0.2763], ["F", "8f", 0.1242, 0.0919, 0.6423], ["F", "8f", 0.1237, 0.2648, 0.1327], ["F", "8f", 0.1489, 0.4468, 0.5596]], "relaxed_in": "r²SCAN", "starting_structure": "a calculated one from the Alexandria database"}, "ground_state": {"method": "r²SCAN", "program": "dft", "energy_above_hull_meV_per_atom": 0, "magnetic_order": "none"}, "notes_on_the_results": {"notes": ["Without the coupling, neither edge is a threefold level that lies clear of the other bands, so no split-off energy is given.", "The remaining notes are on the crystal's structure and ground state.", "The crystal's relaxation moved far from the starting structure."]}, "run_times": {"this_property": ["r²SCAN+SOC single point with band energies (20 atoms, 48 k-points, with a search for the band edges over many further k-points): 9 s on 16 vCPUs (Intel Xeon)."]}}